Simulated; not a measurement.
{"formula": "Cs2ThBr4F2", "space_group": "C2/m", "property": "electric field gradients and quadrupole couplings", "method": {"name": "r²SCAN+rVV10", "program": "dft", "known_error": "In our tests on 74 crystals, 83 quadrupole couplings of various elements lay typically 10% from the measured ones, and within 25% four times in five, though small ones can be far off."}, "notes": ["The gradients are for atoms at rest. Vzz is the tensor's principal value of largest size. A coupling is the size of eQVzz/h, for the isotope's tabulated quadrupole moment Q (Stone, IAEA, INDC(NDS)-0833, 2021).", "Spin–orbit coupling is left out, which can move the gradients at and beside Th. In our tests it moved some heavy elements' by next to nothing, and Bi's in Bi₂Se₃ by over half.", "We haven't compared a gradient at Th with measurement, so the known error doesn't cover it.", "The remaining notes are on the crystal's structure and ground state.", "The gap of a halide in r²SCAN+rVV10 is typically 25 to 35% too narrow, by our tests."], "caution": "Some of these results are doubtful; see the notes after them.", "structure": {"cell": {"a": 12.363, "b": 8.123, "c": 6.105, "beta": 102.32}, "sites": [["Cs", "4i", 0.3325, 0, 0.674], ["Th", "2a", 0, 0, 0], ["Br", "8j", 0.1041, 0.2578, 0.7922], ["F", "4i", 0.1396, 0, 0.277]], "relaxed_in": "r²SCAN+rVV10", "starting_structure": "a calculated one from the Alexandria database"}, "values": {"sites": {"Cs": {"Vzz_1e21_V_per_m2": 4.57, "asymmetry": 0.57, "isotope": "133Cs", "quadrupole_coupling_size_MHz": 0.379, "highest_NQR_line_MHz": 0.078}, "Th": {"Vzz_1e21_V_per_m2": -53.6, "asymmetry": 0.14, "isotope": "229Th", "quadrupole_coupling_size_MHz": 4032, "highest_NQR_line_MHz": 1205}, "Br": {"Vzz_1e21_V_per_m2": 7.47, "asymmetry": 0.9, "Vzz_axis": "towards a neighbouring Th", "isotope": "79Br", "quadrupole_coupling_size_MHz": 55.8, "highest_NQR_line_MHz": 31.5}, "F": {"Vzz_1e21_V_per_m2": -0.78, "asymmetry": 0.67}}}, "ground_state": {"method": "r²SCAN+rVV10", "program": "dft", "energy_above_hull_meV_per_atom": 66, "magnetic_order": "none"}, "notes_on_the_results": {"notes": ["By Löwdin's projections, Br's p orbital along the axis of Vzz holds 1.72 electrons, and the two across it 1.82 each on average. These counts move charge from anions to cations, so they compare only between sites with like neighbours, and to about 0.03 electron. In our tests an imbalance of under 0.2 electron followed the gradient poorly.", "Where the asymmetry is near 1, Vzz's sign and axis say little."]}, "run_times": {"this_property": ["r²SCAN+rVV10 single point with electric field gradients (9 atoms, 126 k-points): 31 s on 4 vCPUs (Intel Xeon).", "r²SCAN+rVV10 single point (9 atoms, 126 k-points): 34 s on 4 vCPUs (Intel Xeon).", "Together these used 4.3 vCPU-minutes."]}}